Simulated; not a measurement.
{"formula": "Y5Pd4Pt", "space_group": "P4/mmm", "property": "electric field gradients and quadrupole couplings", "method": {"name": "r²SCAN", "program": "our DFT code", "known_error": "These runs use's own PAW data, which differ from the ground state's."}, "notes": ["The gradients are for atoms at rest. Vzz is the tensor's principal value of largest size. A coupling is the size of eQVzz/h, for the isotope's tabulated quadrupole moment Q (Stone, IAEA, INDC(NDS)-0833, 2021). A site's number counts its element's sites in the structure's order.", "Spin–orbit coupling is left out, which can move the gradients at and beside Pt. In our tests it moved some heavy elements' by next to nothing, and Bi's in Bi₂Se₃ by over half.", "We haven't compared a gradient at Pt with measurement, so the known error doesn't cover it."], "caution": "Some of these results are doubtful; see the notes after them.", "values": {"sites": {"Y1": {"Vzz_1e21_V_per_m2": null}, "Y2": {"Vzz_1e21_V_per_m2": null}, "Y3": {"Vzz_1e21_V_per_m2": null}, "Pd1": {"Vzz_1e21_V_per_m2": 0.31, "asymmetry": 0.0, "isotope": "105Pd", "quadrupole_coupling_size_MHz": 4.94, "highest_NQR_line_MHz": 1.48}, "Pd2": {"Vzz_1e21_V_per_m2": null}, "Pt": {"Vzz_1e21_V_per_m2": -1.63, "asymmetry": 0.0, "Vzz_axis": "along c"}}}, "structure": {"cell": {"a": 3.491, "c": 17.508}, "sites": [["Y", "1a", 0, 0, 0], ["Y", "2g", 0, 0, 0.2005], ["Y", "2g", 0, 0, 0.4018], ["Pd", "2h", 0.5, 0.5, 0.1001], ["Pd", "2h", 0.5, 0.5, 0.3001], ["Pt", "1d", 0.5, 0.5, 0.5]], "relaxed_in": "r²SCAN", "starting_structure": "a calculated one from the Alexandria database"}, "ground_state": {"method": "r²SCAN", "program": "our DFT code", "energy_above_hull_meV_per_atom": 44, "magnetic_order": "none"}, "notes_on_the_results": {"notes": ["In 10²¹ V/m², Vzz comes out as −0.2 (asymmetry 0.00) at Y1, −0.32 (asymmetry 0.00) at Y2, +0.15 (asymmetry 0.00) at Y3 and −0.08 (asymmetry 0.00) at Pd2. That isn't given as a value, since it changes much with the k-points.", "By Löwdin's projections in our DFT code, Pt's d orbitals hold 9.05 electrons, and dxy + dx²−y² − (dxz + dyz)/2 − dz² is +0.01, with z along the axis of Vzz. These counts move charge from anions to cations, so they compare only between sites with like neighbours, and to about 0.03 electron. A positive imbalance makes Vzz more positive, but uneven p orbitals, which aren't counted, often outweigh it.", "The gradient at Pd1 and Pt is what is left of large parts that cancel. In our repeats of gradients over 0.3 × 10²¹ V/m² that passed our other checks, our DFT code's and VASP's sizes differed by over a quarter at 3 of 36 sites of Pd.", "At Pd1, a coarser mesh of k-points may change the gradient by up to a quarter, or by 0.04 × 10²¹ V/m² where it is small."]}, "run_times": {"this_property": ["Our DFT code, r²SCAN single point with electric field gradients (10 atoms, 1,944 k-points): 2.5 min on 4 vCPUs (Intel Xeon).", "Our DFT code, r²SCAN single point with electric field gradients on a coarser k-mesh as a check (10 atoms, 900 k-points): 1.8 min on 4 vCPUs (Intel Xeon).", "Our DFT code, r²SCAN single point (10 atoms, 392 k-points): 28 s on 4 vCPUs (AMD EPYC).", "Together these used 19 vCPU-minutes."]}}